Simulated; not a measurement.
{"material": "β-Ga₂O₃/β-Al₀.₇₅Ga₁.₂₅O₃ on β-AlGaO₃(−201)", "family": "junctions of β-Ga₂O₃'s alloys", "design": {"substrate": "beta-AlGaO3", "face": "-201", "first": "beta-Ga2O3", "second": "beta-Al0.75Ga1.25O3"}, "junction": "β-Ga₂O₃/β-Al₀.₇₅Ga₁.₂₅O₃ on β-AlGaO₃(−201)", "structure": "β-gallia", "substrate": "β-AlGaO₃", "face": "(−201)", "method": {"program": "dft", "version": "0.2.0 for most permittivities and relaxations of superlattices", "settings": "PAW at 520 eV. Each layer is relaxed in r²SCAN as a strained bulk crystal. Its band edges are those of a dielectric-dependent hybrid, which is PBE0 with its share of exact exchange set once to the inverse of the layer's electronic permittivity in r²SCAN. r²SCAN adds the shifts from a finer k-mesh and from spin–orbit coupling. The potentials at the atoms of an r²SCAN superlattice line up the two layers, whose middles are held while the interfaces relax, and the barriers are the mean of its two interfaces'."}, "check_against_measurements": {"summary": "The barrier for electrons was compared with 10 measured junctions of β-(Al,Ga)₂O₃ on β-Ga₂O₃ (Bhuiyan et al., 2020, 2021 and 2023; Wakabayashi et al., 2018), each a valence offset from photoemission plus measured gaps, with up to 52% Al, which was rounded to eighths. Its mean error was 0.07 eV in a value and 0.12 eV in a change between two junctions, but nine of the ten come from one laboratory and are uncertain by 0.15 to 0.2 eV, and four are on (100), which isn't offered here since its calculated value depends by up to 0.2 eV on where the alloy's cell is cut. The barrier for holes, on which the type of alignment rests, failed its check, and the face's effect, alloys with In or more Al, other substrates and the gaps are unchecked.", "properties": {"barrier for electrons": {"bar": "met", "least_change_taken_as_resolved": "0.2 eV"}}, "failed": {"barrier for holes": "an error in a change of 0.133 eV, against a bar of 0.06 and 0.125 for predicting no change"}}, "warnings": "An alloy is one small ordered cell, the interfaces are undoped, and the atoms don't vibrate. Whether a layer could be grown, or would relax its strain, separate or take another structure, is untested.", "definitions": "The barrier for electrons is the second layer's conduction edge less the first's, and that for holes is the first's valence edge less the second's. Of the four methods, the last is the result, and the only one that the check against measurements speaks of. The substrate only sets the lattice in the plane. Strain is positive under tension, against a lattice that in an alloy is interpolated linearly between calculated ones.", "barriers_from_the_first_layer_into_the_second_eV": {"r²SCAN": {"electrons": 0.545, "holes": -0.015}, "HSE06": {"electrons": 0.513, "holes": -0.009}, "dielectric-dependent hybrid": {"electrons": 0.604, "holes": 0.144}, "that hybrid with spin–orbit coupling": {"electrons": 0.604, "holes": 0.144}}, "calculated_alignment": "straddling (type I)", "layers": [{"material": "β-Ga₂O₃", "is_an_ordered_model_of_an_alloy": false, "strains_along_the_cell_vectors_in_the_plane_percent": [-1.86, -2.14], "principal_strains_in_the_plane_percent": [-2.14, -1.86], "strain_along_the_growth_percent": 1.57, "mean_bonds_A": {"Ga–O": 1.98, "Ga–O in tetrahedra": 1.834}, "electronic_permittivity_r2scan": 3.74, "share_of_exact_exchange": 0.267, "orbitals_of_the_edges_r2scan": {"valence": {"O 2p": 0.987, "Ga 3d": 0.008}, "conduction": {"O 2s": 0.323, "O 2p": 0.009, "Ga 4s": 0.649, "Ga 4p": 0.018}}, "gap_eV": {"r²SCAN": 3.173, "HSE06": 4.336, "dielectric-dependent hybrid": 5.244, "that hybrid with spin–orbit coupling": 5.244}, "structure_before_relaxing_A": {"symbols": ["O", "O", "O", "O", "O", "O", "O", "O", "O", "O", "O", "O", "Ga", "Ga", "Ga", "Ga", "Ga", "Ga", "Ga", "Ga"], "cell": [[14.462054, 0.0, 0.0], [0.0, 2.974, 0.0], [3.468443, 0.0, 4.747957]], "positions": [[3.254588, 0.0, 1.030307], [10.485615, 1.487, 1.030307], [12.838873, 0.0, 1.044551], [5.607846, 1.487, 1.044551], [8.092316, 0.0, 1.258209], [15.323344, 1.487, 1.258209], [9.838181, 0.0, 3.489748], [2.607154, 1.487, 3.489748], [5.091625, 0.0, 3.703406], [12.322652, 1.487, 3.703406], [14.67591, 0.0, 3.71765], [7.444883, 1.487, 3.71765], [4.937909, 0.0, 0.028488], [12.168936, 1.487, 0.028488], [12.992589, 0.0, 4.719469], [5.761561, 1.487, 4.719469], [14.49582, 0.0, 1.827963], [7.264793, 1.487, 1.827963], [3.434678, 0.0, 2.919994], [10.665705, 1.487, 2.919994]]}, "structure_after_relaxing_A": {"symbols": ["O", "O", "O", "O", "O", "O", "O", "O", "O", "O", "O", "O", "Ga", "Ga", "Ga", "Ga", "Ga", "Ga", "Ga", "Ga"], "cell": [[14.462054, 0.0, 0.0], [0.0, 2.974, 0.0], [3.372499, 0.0, 4.764345]], "positions": [[3.223642, -0.0, 1.024699], [10.45467, 1.487, 1.024699], [12.805206, -0.0, 1.069778], [5.574179, 1.487, 1.069778], [8.061785, -0.0, 1.262437], [15.292812, 1.487, 1.262437], [9.772768, -0.0, 3.501909], [2.541741, 1.487, 3.501909], [5.029347, -0.0, 3.694567], [12.260374, 1.487, 3.694567], [14.610911, 0.0, 3.739646], [7.379884, 1.487, 3.739646], [4.958981, -0.0, 0.008837], [12.190009, 1.487, 0.008837], [12.875572, -0.0, 4.755509], [5.644545, 1.487, 4.755509], [14.438031, -0.0, 1.887789], [7.207004, 1.487, 1.887789], [3.396522, -0.0, 2.876556], [10.627549, 1.487, 2.876556]]}}, {"material": "β-Al₀.₇₅Ga₁.₂₅O₃", "is_an_ordered_model_of_an_alloy": true, "strains_along_the_cell_vectors_in_the_plane_percent": [-0.47, -0.57], "principal_strains_in_the_plane_percent": [-0.57, -0.47], "strain_along_the_growth_percent": 0.25, "mean_bonds_A": {"Al–O": 1.93, "Ga–O": 1.983, "Ga–O in tetrahedra": 1.84}, "electronic_permittivity_r2scan": 3.44, "share_of_exact_exchange": 0.29, "orbitals_of_the_edges_r2scan": {"valence": {"O 2p": 0.981, "Ga 4p": 0.008}, "conduction": {"O 2s": 0.309, "O 2p": 0.053, "Al 3s": 0.129, "Ga 4s": 0.495, "Ga 4p": 0.012}}, "gap_eV": {"r²SCAN": 3.702, "HSE06": 4.84, "dielectric-dependent hybrid": 5.992, "that hybrid with spin–orbit coupling": 5.993}, "structure_before_relaxing_A": {"symbols": ["O", "O", "O", "O", "O", "O", "O", "O", "O", "O", "O", "O", "Al", "Al", "Al", "Ga", "Ga", "Ga", "Ga", "Ga"], "cell": [[14.462054, 0.0, 0.0], [0.0, 2.974, 0.0], [3.39589, 0.0, 4.647462]], "positions": [[3.238843, 0.0, 1.008499], [10.469871, 1.487, 1.008499], [12.822911, 0.0, 1.022442], [5.591884, 1.487, 1.022442], [8.07309, 0.0, 1.231577], [15.304117, 1.487, 1.231577], [9.784854, 0.0, 3.415884], [2.553827, 1.487, 3.415884], [5.035033, 0.0, 3.62502], [12.26606, 1.487, 3.62502], [14.619101, 0.0, 3.638962], [7.388073, 1.487, 3.638962], [4.937474, 0.0, 0.027885], [12.168501, 1.487, 0.027885], [12.92047, 0.0, 4.619577], [5.689443, 1.487, 4.619577], [14.467887, 0.0, 1.789273], [7.23686, 1.487, 1.789273], [3.390057, 0.0, 2.858189], [10.621084, 1.487, 2.858189]]}, "structure_after_relaxing_A": {"symbols": ["O", "O", "O", "O", "O", "O", "O", "O", "O", "O", "O", "O", "Al", "Al", "Al", "Ga", "Ga", "Ga", "Ga", "Ga"], "cell": [[14.462054, 0.0, 0.0], [0.0, 2.974, 0.0], [3.386079, 0.0, 4.64476]], "positions": [[3.290603, 0.0, 0.996322], [10.473467, 1.487, 0.984176], [12.770953, 0.0, 0.987941], [5.604399, 1.487, 0.965773], [8.129666, 0.0, 1.187457], [15.290493, 1.487, 1.234874], [9.76027, 0.0, 3.443854], [2.475925, 1.487, 3.461654], [5.028527, 0.0, 3.595107], [12.292643, 1.487, 3.658814], [14.588573, 0.0, 3.67985], [7.431999, 1.487, 3.644461], [4.961147, 0.0, 0.00398], [12.13198, 1.487, 0.01695], [12.924922, 0.0, 4.643093], [5.684782, 1.487, 4.630871], [14.397477, 0.0, 1.821723], [7.240187, 1.487, 1.784839], [3.356871, 0.0, 2.856251], [10.646453, 1.487, 2.849613]]}}], "superlattice": {"thicknesses_A": {"β-Al₀.₇₅Ga₁.₂₅O₃": 13.9, "β-Ga₂O₃": 14.3}, "atoms_held": [1, 4, 7, 10, 13, 16, 19, 22, 25, 28, 31, 34, 37, 40, 43, 46, 49, 52, 55, 58, 61, 64, 67, 70, 73, 76, 79, 82, 85, 88, 91, 94, 97, 100, 103, 106, 109, 112, 115, 118], "structure_before_relaxing_A": {"symbols": ["O", "O", "O", "O", "O", "O", "O", "O", "O", "O", "O", "O", "O", "O", "O", "O", "O", "O", "O", "O", "O", "O", "O", "O", "O", "O", "O", "O", "O", "O", "O", "O", "O", "O", "O", "O", "Al", "Al", "Al", "Al", "Al", "Al", "Al", "Al", "Al", "Ga", "Ga", "Ga", "Ga", "Ga", "Ga", "Ga", "Ga", "Ga", "Ga", "Ga", "Ga", "Ga", "Ga", "Ga", "O", "O", "O", "O", "O", "O", "O", "O", "O", "O", "O", "O", "O", "O", "O", "O", "O", "O", "O", "O", "O", "O", "O", "O", "O", "O", "O", "O", "O", "O", "O", "O", "O", "O", "O", "O", "Ga", "Ga", "Ga", "Ga", "Ga", "Ga", "Ga", "Ga", "Ga", "Ga", "Ga", "Ga", "Ga", "Ga", "Ga", "Ga", "Ga", "Ga", "Ga", "Ga", "Ga", "Ga", "Ga", "Ga"], "cell": [[14.462054, 0.0, 0.0], [0.0, 2.974, 0.0], [5.81368, 0.0, 28.227315]], "positions": [[3.290603, 0.0, 0.996322], [6.676682, 0.0, 5.641082], [10.062761, 0.0, 10.285842], [10.473467, 1.487, 0.984176], [13.859546, 1.487, 5.628936], [2.783571, 1.487, 10.273696], [12.770953, 0.0, 0.987941], [1.694978, 0.0, 5.632701], [5.081057, 0.0, 10.277461], [5.604399, 1.487, 0.965773], [8.990478, 1.487, 5.610533], [12.376557, 1.487, 10.255293], [8.129666, 0.0, 1.187457], [11.515745, 0.0, 5.832217], [14.901824, 0.0, 10.476977], [0.828439, 1.487, 1.234874], [4.214518, 1.487, 5.879634], [7.600597, 1.487, 10.524394], [9.76027, 0.0, 3.443854], [13.146349, 0.0, 8.088614], [16.532428, 0.0, 12.733374], [2.475925, 1.487, 3.461654], [5.862004, 1.487, 8.106414], [9.248083, 1.487, 12.751174], [5.028527, 0.0, 3.595107], [8.414606, 0.0, 8.239867], [11.800685, 0.0, 12.884627], [12.292643, 1.487, 3.658814], [15.678722, 1.487, 8.303574], [4.602747, 1.487, 12.948334], [14.588573, 0.0, 3.67985], [3.512598, 0.0, 8.32461], [6.898677, 0.0, 12.96937], [7.431999, 1.487, 3.644461], [10.818078, 1.487, 8.289221], [14.204157, 1.487, 12.933981], [4.961147, 0.0, 0.00398], [8.347226, 0.0, 4.64874], [11.733305, 0.0, 9.2935], [12.13198, 1.487, 0.01695], [1.056005, 1.487, 4.66171], [4.442084, 1.487, 9.30647], [12.924922, 0.0, 4.643093], [16.311001, 0.0, 9.287853], [5.235026, 0.0, 13.932613], [5.684782, 1.487, 4.630871], [9.070861, 1.487, 9.275631], [12.45694, 1.487, 13.920391], [14.397477, 0.0, 1.821723], [3.321502, 0.0, 6.466483], [6.707581, 0.0, 11.111243], [7.240187, 1.487, 1.784839], [10.626266, 1.487, 6.429599], [14.012345, 1.487, 11.074359], [3.356871, 0.0, 2.856251], [6.74295, 0.0, 7.501011], [10.129029, 0.0, 12.145771], [10.646453, 1.487, 2.849613], [14.032532, 1.487, 7.494373], [2.956557, 1.487, 12.139133], [13.381879, 0.0, 14.958979], [16.754378, 0.0, 19.723324], [5.664823, 0.0, 24.487669], [6.150853, 1.487, 14.958979], [9.523352, 1.487, 19.723324], [12.895851, 1.487, 24.487669], [8.501389, 0.0, 15.004058], [11.873888, 0.0, 19.768403], [15.246387, 0.0, 24.532748], [15.732416, 1.487, 15.004058], [4.642861, 1.487, 19.768403], [8.01536, 1.487, 24.532748], [3.757968, 0.0, 15.196717], [7.130467, 0.0, 19.961062], [10.502966, 0.0, 24.725407], [10.988995, 1.487, 15.196717], [14.361494, 1.487, 19.961062], [17.733993, 1.487, 24.725407], [5.468951, 0.0, 17.436189], [8.84145, 0.0, 22.200534], [12.213949, 0.0, 26.964879], [12.699978, 1.487, 17.436189], [16.072477, 1.487, 22.200534], [19.444976, 1.487, 26.964879], [15.187584, 0.0, 17.628847], [18.560083, 0.0, 22.393192], [7.470528, 0.0, 27.157537], [7.956557, 1.487, 17.628847], [11.329056, 1.487, 22.393192], [14.701555, 1.487, 27.157537], [10.307094, 0.0, 17.673926], [13.679593, 0.0, 22.438271], [17.052092, 0.0, 27.202616], [17.538121, 1.487, 17.673926], [6.448566, 1.487, 22.438271], [9.821065, 1.487, 27.202616], [15.117218, 0.0, 13.943117], [4.027663, 0.0, 18.707462], [7.400162, 0.0, 23.471807], [7.886192, 1.487, 13.943117], [11.258691, 1.487, 18.707462], [14.63119, 1.487, 23.471807], [8.571755, 0.0, 18.689789], [11.944254, 0.0, 23.454134], [15.316753, 0.0, 28.218479], [15.802782, 1.487, 18.689789], [19.175281, 1.487, 23.454134], [8.085726, 1.487, 28.218479], [10.134214, 0.0, 15.822069], [13.506713, 0.0, 20.586414], [16.879212, 0.0, 25.350759], [17.365241, 1.487, 15.822069], [6.275686, 1.487, 20.586414], [9.648185, 1.487, 25.350759], [13.554759, 0.0, 16.810836], [16.927258, 0.0, 21.575181], [5.837703, 0.0, 26.339526], [6.323732, 1.487, 16.810836], [9.696231, 1.487, 21.575181], [13.06873, 1.487, 26.339526]]}, "structure_after_relaxing_A": {"symbols": ["O", "O", "O", "O", "O", "O", "O", "O", "O", "O", "O", "O", "O", "O", "O", "O", "O", "O", "O", "O", "O", "O", "O", "O", "O", "O", "O", "O", "O", "O", "O", "O", "O", "O", "O", "O", "Al", "Al", "Al", "Al", "Al", "Al", "Al", "Al", "Al", "Ga", "Ga", "Ga", "Ga", "Ga", "Ga", "Ga", "Ga", "Ga", "Ga", "Ga", "Ga", "Ga", "Ga", "Ga", "O", "O", "O", "O", "O", "O", "O", "O", "O", "O", "O", "O", "O", "O", "O", "O", "O", "O", "O", "O", "O", "O", "O", "O", "O", "O", "O", "O", "O", "O", "O", "O", "O", "O", "O", "O", "Ga", "Ga", "Ga", "Ga", "Ga", "Ga", "Ga", "Ga", "Ga", "Ga", "Ga", "Ga", "Ga", "Ga", "Ga", "Ga", "Ga", "Ga", "Ga", "Ga", "Ga", "Ga", "Ga", "Ga"], "cell": [[14.462054, 0.0, 0.0], [0.0, 2.974, 0.0], [5.81368, 0.0, 28.227315]], "positions": [[3.282509, 0.0, 0.974756], [6.676682, 0.0, 5.641082], [10.066274, 0.0, 10.275693], [10.528673, 1.487, 0.97275], [13.859546, 1.487, 5.628936], [2.785473, 1.487, 10.264252], [12.809792, 0.0, 0.949486], [1.694978, 0.0, 5.632701], [5.075376, 0.0, 10.283452], [5.585025, 1.487, 0.942733], [8.990478, 1.487, 5.610533], [12.371542, 1.487, 10.255481], [8.081399, 0.0, 1.201926], [11.515745, 0.0, 5.832217], [14.902166, 0.0, 10.480588], [0.845381, 1.487, 1.225134], [4.214518, 1.487, 5.879634], [7.600371, 1.487, 10.529414], [9.757542, 0.0, 3.433825], [13.146349, 0.0, 8.088614], [16.57283, 0.0, 12.714601], [2.479412, 1.487, 3.458043], [5.862004, 1.487, 8.106414], [9.291817, 1.487, 12.727591], [5.027163, 0.0, 3.585302], [8.414606, 0.0, 8.239867], [11.808319, 0.0, 12.908818], [12.291701, 1.487, 3.657086], [15.678722, 1.487, 8.303574], [4.589402, 1.487, 12.987882], [14.59027, 0.0, 3.674624], [3.512598, 0.0, 8.32461], [6.852554, 0.0, 12.973379], [7.425426, 1.487, 3.65034], [10.818078, 1.487, 8.289221], [14.167095, 1.487, 12.931624], [4.950998, 0.0, -0.021695], [8.347226, 0.0, 4.64874], [11.732292, 0.0, 9.287146], [12.180197, 1.487, -0.025092], [1.056005, 1.487, 4.66171], [4.44184, 1.487, 9.30206], [12.924367, 0.0, 4.63798], [16.311001, 0.0, 9.287853], [5.203739, 0.0, 13.972494], [5.680444, 1.487, 4.629539], [9.070861, 1.487, 9.275631], [12.439886, 1.487, 13.957786], [14.41578, 0.0, 1.811293], [3.321502, 0.0, 6.466483], [6.705053, 0.0, 11.11574], [7.200054, 1.487, 1.795716], [10.626266, 1.487, 6.429599], [14.007572, 1.487, 11.074261], [3.353747, 0.0, 2.83616], [6.74295, 0.0, 7.501011], [10.166037, 0.0, 12.129694], [10.648318, 1.487, 2.839366], [14.032532, 1.487, 7.494373], [2.984136, 1.487, 12.121731], [13.390627, 0.0, 14.981425], [16.754378, 0.0, 19.723324], [5.661436, 0.0, 24.497607], [6.101375, 1.487, 14.971211], [9.523352, 1.487, 19.723324], [12.892398, 1.487, 24.498007], [8.468857, 0.0, 15.037496], [11.873888, 0.0, 19.768403], [15.251439, 0.0, 24.528389], [15.753541, 1.487, 15.022504], [4.642861, 1.487, 19.768403], [8.019963, 1.487, 24.531369], [3.804773, 0.0, 15.183931], [7.130467, 0.0, 19.961062], [10.501335, 0.0, 24.720896], [10.975282, 1.487, 15.208761], [14.361494, 1.487, 19.961062], [17.734486, 1.487, 24.721642], [5.473597, 0.0, 17.44753], [8.84145, 0.0, 22.200534], [12.169491, 0.0, 26.98265], [12.698025, 1.487, 17.4413], [16.072477, 1.487, 22.200534], [19.402119, 1.487, 26.987303], [15.190615, 0.0, 17.637906], [18.560083, 0.0, 22.393192], [7.462391, 0.0, 27.1352], [7.959364, 1.487, 17.629254], [11.329056, 1.487, 22.393192], [14.705299, 1.487, 27.127592], [10.306542, 0.0, 17.679631], [13.679593, 0.0, 22.438271], [17.093231, 0.0, 27.199359], [17.545022, 1.487, 17.667329], [6.448566, 1.487, 22.438271], [9.854803, 1.487, 27.203712], [15.125082, 0.0, 13.967813], [4.027663, 0.0, 18.707462], [7.400878, 0.0, 23.477252], [7.841243, 1.487, 13.983764], [11.258691, 1.487, 18.707462], [14.630301, 1.487, 23.476772], [8.572119, 0.0, 18.694306], [11.944254, 0.0, 23.454134], [15.345732, 0.0, 28.181987], [15.807516, 1.487, 18.692042], [19.175281, 1.487, 23.454134], [8.103093, 1.487, 28.182445], [10.117722, 0.0, 15.83292], [13.506713, 0.0, 20.586414], [16.881696, 0.0, 25.34774], [17.40342, 1.487, 15.810948], [6.275686, 1.487, 20.586414], [9.652232, 1.487, 25.349944], [13.55843, 0.0, 16.83187], [16.927258, 0.0, 21.575181], [5.8014, 0.0, 26.355594], [6.32306, 1.487, 16.820245], [9.696231, 1.487, 21.575181], [13.038709, 1.487, 26.358142]]}}, "run_times": ["r²SCAN relaxation of a strained layer in the DFT code (20 atoms): 19 s on 16 vCPUs (AMD EPYC).", "r²SCAN bands and permittivity of a strained layer in the DFT code (20 atoms): 202 s on 16 vCPUs (AMD EPYC).", "r²SCAN, HSE06, dielectric-dependent hybrid and spin–orbit levels of a strained layer in the DFT code (20 atoms): 49 s on 16 vCPUs (AMD EPYC).", "r²SCAN relaxation of a strained layer in the DFT code (20 atoms): 23 s on 16 vCPUs (AMD EPYC).", "r²SCAN bands and permittivity of a strained layer in the DFT code (20 atoms): 41 s on 16 vCPUs (AMD EPYC).", "r²SCAN, HSE06, dielectric-dependent hybrid and spin–orbit levels of a strained layer in the DFT code (20 atoms): 93 s on 16 vCPUs (Intel Xeon).", "r²SCAN relaxation of the superlattice (120 atoms): 87 s on 16 vCPUs (AMD EPYC)."]}